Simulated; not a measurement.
{"formula": "Nd4PmTm3Se8", "space_group": "R-3m", "property": "vacancy", "of": {"defect": "Tm vacancy", "charge": 0}, "method": {"name": "r²SCAN+rVV10 supercell, relaxed in a fixed cell", "program": "our DFT code", "known_error": "In 25 pure metals the vacancy's energy was 0.3 eV from the measured one on average and up to 1.1 eV off; no alloy or metallic compound was checked, and of magnetic compounds only two oxides, whose O vacancies were 0.3 and 0.9 eV too high."}, "notes": ["It is in a supercell of 64 atoms that repeats every 11.6 Å.", "Its cell was run without spin, so no moment was looked for.", "In the compound the chemical potential of Tm is at most its element's, and wherever it is lower, the vacancy costs less by as much.", "The remaining notes are on the crystal's structure and ground state.", "Nd, Pm and Tm are calculated as trivalent, with their 4f electrons held in the core, so those moments and levels are left out. Their PAW files are pslibrary's, regenerated with an added f projector that was set by agreement with VASP.", "Tm is really divalent in salts such as its diiodide, but is held trivalent here. This crystal's salt-forming anions can't take three electrons from each Tm, so it may really hold Tm²⁺, with another gap, volume and energy, or lie above a mixture that does."], "structure": {"cell": {"a": 8.164, "c": 20.502}, "sites": [["Nd", "3a", 0, 0, 0], ["Nd", "9e", 0.5, 0, 0], ["Pm", "3b", 0, 0, 0.5], ["Tm", "9d", 0.5, 0, 0.5], ["Se", "6c", 0, 0, 0.2429], ["Se", "18h", 0.1625, 0.8375, 0.0886]], "relaxed_in": "r²SCAN+rVV10", "starting_structure": "a calculated one from the Alexandria database"}, "values": {"formation_energy_with_its_atom_put_in_its_element_eV": 1.09, "the_same_with_no_atom_moved_eV": 1.15, "element_as": "hcp Tm (space group P6_3/mmc; taken without spin, though weak 5d moments would lower that metal by about 25 meV per atom in r²SCAN with 4f frozen)", "change_of_net_moment_without_4f_moments_muB": null}, "ground_state": {"method": "r²SCAN+rVV10", "program": "our DFT code", "energy_above_hull_meV_per_atom": 7, "magnetic_order_without_4f_moments": "none"}, "notes_on_the_results": {"notes": ["Relaxing moves the nearest atoms: 6 Se by 0.02 Å inwards.", "A learned potential (PET-OMat) gave DFT its first guess, and found no other low minimum by pushing the atoms around this vacancy.", "The 4f electrons of Nd, Pm and Tm are held in the core, so their moments are left out, and their number can't change beside a vacancy."]}, "run_times": {"this_property": ["The learned potential PET-OMat, relaxations of a supercell with a vacancy (63 atoms, 1 defect position): 28 s on 16 vCPUs (Intel Xeon).", "Our DFT code, r²SCAN+rVV10 relaxation in a fixed cell, 2 runs (3×3×3 k-mesh, 4 steps): 42 s (63 atoms) and 53 s (64 atoms) on 16 vCPUs (AMD EPYC).", "Our DFT code, r²SCAN+rVV10 single point, 3 runs: from 15 s (16 atoms, 432 k-points) to 99 s (63 atoms, 108 k-points) on 16 vCPUs (AMD EPYC), summing to 2.4 min.", "Our DFT code, r²SCAN+rVV10 single point (16 atoms, 108 k-points): 26 s on 4 vCPUs (Intel Xeon).", "Together these used 73 vCPU-minutes.", "Its runs, timed or not, include those on the perfect crystal, but not any shared ones behind its element's energy."]}}